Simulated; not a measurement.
{"formula": "CsI4", "space_group": "P2_1/c", "property": "relaxed structure and formation energy", "method": {"name": "r²SCAN+rVV10", "program": "dft", "known_error": "On compounds with a large volume per atom in our tests, it missed measured formation enthalpies by 0.06 eV per atom and volumes by 1.7% on average. Its competing phases and elements may have used any of our builds. Put on one zero, their energies agreed within 0.13 meV per atom in nine of ten, but about one magnetic run in fifty ended in another state."}, "notes": ["A learned potential took the relaxation's first steps, and DFT finished it. No distortion of lower symmetry was looked for, except any that an order of spins or orbitals brings, so the crystal may be unstable against one.", "The values with spin–orbit coupling rest on a further run, with no atom moved. All the others leave it out.", "The hull is built from a list of measured and predicted phases of these elements, in the same method. Most of those were relaxed by a learned potential and then loosely by DFT, which in a few left the potential's cell as it was.", "A label such as I1 counts that element's sites, in the structure's order.", "The formation energy is relative to bcc Cs and solid I₂.", "Our list of phases has no other structure of this formula, so none was compared.", "The gap of a halide in r²SCAN+rVV10 is typically 25 to 35% too narrow, by our tests.", "With spin–orbit coupling a gap in r²SCAN+rVV10 is usually too narrow, so it needn't be nearer the real one than the gap without."], "caution": "Some of these results are doubtful; see the notes after them.", "structure": {"cell": {"a": 10.138, "b": 8.904, "c": 11.125, "beta": 114.7}, "sites": [["Cs", "4e", 0.2244, 0.125, 0.3103], ["I", "4e", 0.0487, 0.6459, 0.9936], ["I", "4e", 0.172, 0.5175, 0.4547], ["I", "4e", 0.3815, 0.7097, 0.3928], ["I", "4e", 0.4409, 0.0963, 0.6833]], "relaxed_in": "r²SCAN+rVV10", "before_relaxation": {"source": "a calculated one from the Materials Project", "space_group": "P2_1/c", "cell": {"a": 10.369, "b": 9.056, "c": 11.441, "beta": 113.9}, "sites": [["Cs", "4e", 0.2262, 0.1255, 0.3088], ["I", "4e", 0.0475, 0.6435, 0.9918], ["I", "4e", 0.1702, 0.5239, 0.4539], ["I", "4e", 0.3781, 0.7079, 0.3923], ["I", "4e", 0.4414, 0.1022, 0.6767]]}}, "values": {"formation_energy_eV_per_atom": -0.77, "energy_above_hull_meV_per_atom": 0, "cohesive_energy_eV_per_atom": 2.09, "band_gap_eV": 1.89, "gap_is_direct": false, "least_direct_gap_eV": 1.93, "density_g_per_cm3": 4.66, "volume_Å3_per_atom": 45.62, "magnetic_order": "none", "formation_energy_with_spin_orbit_eV_per_atom": -0.762, "band_gap_with_spin_orbit_eV": 1.73, "least_direct_gap_with_spin_orbit_eV": 1.76, "dimensions_of_bonding": 3, "is_polar": false, "nearest_neighbours_Å": {"I–I": 2.81, "Cs–I": 3.81}, "neighbours": {"Cs": "11 I at 3.81 to 4.24 Å", "I1": "2 I at 2.81 and 3.34 Å (175° apart) and 3 Cs (1 at 3.93, 1 at 4.02 and 1 at 4.18 Å)", "I2": "2 I at 3.02 and 3.34 Å (82° apart) and 3 Cs (2 at 3.97 and 1 at 3.98 Å)", "I3": "2 I at 2.87 and 3.02 Å (175° apart) and 2 Cs at 3.98 and 4.24 Å", "I4": "1 I at 2.87 Å and 3 Cs (1 at 3.81, 1 at 3.90 and 1 at 3.95 Å)"}, "lowest_mixture_of_other_formulas": [{"formula": "CsI3", "space_group": "Pnma", "share_of_atoms": 0.8, "formation_energy_eV_per_atom": -0.954, "structure_is_from": "the Materials Project"}, {"formula": "I2", "share_of_atoms": 0.2}], "energy_above_that_mixture_meV_per_atom": -7}, "notes_on_the_results": {"notes": ["No moments survive from a start with parallel spins.", "The band gap is indirect, from a point near k = (0, 0.36, 0) to the zone-boundary point k = (0.5, 0, 0). The least direct gap lies at a point near k = (0, 0.33, 0). Here k is in the reciprocal axes of the conventional cell.", "Its band edges weren't searched for again with spin–orbit coupling, so its gap with that may be too wide."]}, "run_times": {"relaxation_and_ground_state": ["r²SCAN+rVV10 single point, 2 runs (20 atoms): 33 s (8 k-points) and 37 s (18 k-points, spin-polarised) on 4 vCPUs.", "r²SCAN+rVV10 relaxation (20 atoms, 18 k-points, 8 steps): 1.9 min on 4 vCPUs (Intel Xeon Platinum 8259CL).", "r²SCAN+rVV10 relaxation (20 atoms, 60 k-points, 2 steps): 18 s on 16 vCPUs (AMD EPYC).", "r²SCAN+rVV10 single point with band energies, 3 runs (20 atoms, 18 k-points): from 29 s (bands at 10 k-points) to 51 s (bands at 28 k-points) on 4 vCPUs, summing to 2.0 min.", "r²SCAN+rVV10+SOC single point with band energies (20 atoms, 8 k-points, bands at 14 k-points): 28 s on 16 vCPUs (AMD EPYC).", "Together these used 33 vCPU-minutes."]}}